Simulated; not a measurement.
{"formula": "La2NiPtSi4", "space_group": "Amm2", "property": "orbital make-up of the electronic states", "method": {"name": "r²SCAN, with Löwdin's projections of the states", "program": "our DFT code", "known_error": "In our tests on 61 crystals, our DFT code and VASP agreed within 0.05 eV on a centre and 1 point on a share nine times in ten, but another choice of orbitals often changes a share by 10 to 60% of itself, and typically moves a centre by 0.1 eV, or by 0.3 for an early metal's d and 0.7 for a metal's p."}, "notes": ["Our DFT code projects the states on free atoms' orbitals, made orthogonal by Löwdin's method, and our own script averages over energy, so counts and shares are approximate.", "A shell's centre is the mean energy of the middle 80% of its filled states, over all its element's atoms, and its marks are the means around their 10% and 90% points. Its count includes its share of the bonds, so a formally empty shell has one too.", "Energies are from the Fermi level, and states are counted down to −12 eV, or −17 for La 5d and Si 3p. A shell may have gaps between its marks, so its centre is a mean and needn't be a level. Weight in a distant band can pull a mark far out, and the centre too.", "Densities of states are of both spins, and are converged to about 5%, except beside narrow peaks and in dips. Those at the Fermi level are averaged over about 0.1 eV, so beside a steep edge they take in its tail.", "The rest of the states lies in shells that aren't named, such as most elements' outer s, or in no orbital, as between the atoms. Most metals' empty p shells aren't projected on, so their neighbours' counts and shares take in part of that weight.", "The d shell of La is wide enough to take in part of the neighbours' states, so its weight in the filled states and at the Fermi level can be too high.", "The f shell of La is empty in the free atom, so its count is mixed in from other states, and its weight in the filled states and at the Fermi level depends much on the projection.", "These states are calculated without spin–orbit coupling, which would split Pt 5d."], "structure": {"cell": {"a": 4.169, "b": 4.276, "c": 16.961}, "sites": [["La", "2a", 0, 0, 0], ["La", "2b", 0.5, 0, 0.2071], ["Ni", "2a", 0, 0, 0.3529], ["Pt", "2b", 0.5, 0, 0.8543], ["Si", "2a", 0, 0, 0.6401], ["Si", "2a", 0, 0, 0.7851], ["Si", "2b", 0.5, 0, 0.4213], ["Si", "2b", 0.5, 0, 0.5666]], "relaxed_in": "r²SCAN", "starting_structure": "a calculated one from the Open Quantum Materials Database"}, "values": {"filled_shells": {"La 5d": {"electrons_per_atom": 2.3, "centre_eV": -2.73, "lower_mark_eV": -8.4, "upper_mark_eV": -0.4}, "La 4f": {"electrons_per_atom": 0.2, "centre_eV": -2.13, "lower_mark_eV": -6.1, "upper_mark_eV": -0.2}, "Ni 3d": {"electrons_per_atom": 8.9, "centre_eV": -1.91, "lower_mark_eV": -3.2, "upper_mark_eV": -0.6}, "Pt 5d": {"electrons_per_atom": 8.9, "centre_eV": -4.36, "lower_mark_eV": -6.1, "upper_mark_eV": -1.9}, "Si 3p": {"electrons_per_atom": 2.8, "centre_eV": -3.7, "lower_mark_eV": -7.6, "upper_mark_eV": -1.1}}, "states_at_the_fermi_level_per_eV_per_atom": 0.5, "mean_states_per_eV_per_atom_in_ranges_from_the_fermi_level": {"−1.5 to 0 eV": 0.59, "−0.3 to 0 eV": 0.55, "0 to 0.3 eV": 0.43, "0 to 1.5 eV": 0.44}, "shares_at_the_fermi_level_percent": {"La 5d": 28, "Si 3p": 25, "Ni 3d": 22, "Pt 5d": 10, "La 4f": 4, "the rest": 11}, "states_at_the_fermi_level_per_eV_per_atom_of_its_element": {"La 5d": 0.55, "La 4f": 0.082, "Ni 3d": 0.87, "Pt 5d": 0.41, "Si 3p": 0.25}}, "ground_state": {"method": "r²SCAN", "program": "our DFT code", "energy_above_hull_meV_per_atom": 85, "magnetic_order": "none"}, "notes_on_the_results": {"notes": ["Within 1.5 eV of the Fermi level the density of states, per eV and atom and averaged over about 0.1 eV, is highest (0.75) at −0.55 eV. Within 1.5 eV of the Fermi level it is lowest (0.28) at +0.70 eV."]}, "run_times": {"this_property": ["Our DFT code, r²SCAN single point with density of states (8 atoms, 9×9×9 k-mesh, 16×16×16 k-mesh for the density of states): 47 s on 16 vCPUs (AMD EPYC)."]}}